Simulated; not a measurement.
{"formula": "Sr2CoNbO6", "space_group": "Fm-3m", "property": "dielectric response", "method": {"name": "r²SCAN+U (U = 2.3 eV on Co) perturbation theory, at 0 K", "program": "dft", "known_error": "In our tests against measurements, in r²SCAN without a U, electronic permittivities over 5, in transition metals' compounds, were typically 16% too high (12 crystals), and static ones from 20 to 40 were 16% off (20, mostly measured at room temperature)."}, "notes": ["The indices and the reflectance, at normal incidence, hold well below the gap and above the vibrations, and the polarisability is by Clausius and Mossotti's relation.", "Tensors have x along a and y in the plane of a and b, and a Born tensor is that of the atom at its site's listed position, with a row for each direction of the field.", "The listed frequencies are harmonic, at Γ and transverse, with each degenerate set given once. Stability away from Γ wasn't calculated.", "The remaining notes are on the crystal's structure and ground state.", "In a compound of low-spin Fe, Co or Ni without moments, the gap in r²SCAN+U can be too wide as well as too narrow."], "caution": "Some of these results are doubtful; see the notes after them.", "values": {"static_permittivity": 21.7, "electronic_permittivity": 5.67, "ionic_permittivity": 16.0, "refractive_index": 2.38, "principal_refractive_indices": [2.382, 2.382, 2.382], "birefringence": 0.0, "reflectance_below_the_gap": 0.167, "electronic_polarisability_Å3_per_formula_unit": 17.1, "static_permittivity_tensor": [[21.7, 0, 0], [0, 21.7, 0], [0, 0, 21.7]], "electronic_permittivity_tensor": [[5.67, 0, 0], [0, 5.67, 0], [0, 0, 5.67]], "born_charges_e": [{"site": "Sr", "mean": 2.56}, {"site": "Co", "mean": 3.3}, {"site": "Nb", "mean": 7.8}, {"site": "O", "mean": -2.7, "tensor": [[-4.92, 0, 0], [0, -1.6, 0], [0, 0, -1.6]]}], "infrared_active_frequencies_cm-1": [149, 330, 402, 583], "permittivity_that_each_adds": [6.48, 4.7, 1.99, 2.87], "other_optical_frequencies_cm-1": [44, 142, 310, 438, 666, 845], "highest_polar_longitudinal_frequency_cm-1": 779}, "structure": {"cell": {"a": 7.771}, "sites": [["Sr", "8c", 0.25, 0.25, 0.25], ["Co", "4a", 0, 0, 0], ["Nb", "4b", 0.5, 0.5, 0.5], ["O", "24e", 0.2462, 0, 0]], "relaxed_in": "r²SCAN+U (U = 2.3 eV on Co)", "starting_structure": "a calculated one from the Alexandria database"}, "ground_state": {"method": "r²SCAN+U", "program": "dft", "energy_above_hull_meV_per_atom": 0, "magnetic_order": "none"}, "notes_on_the_results": {"notes": ["The k-mesh may be coarse for the vibrations. It wasn't refined further, since a small error in their forces would change the static permittivity by under 4%.", "Of the 16.0 that the ions add to the mean permittivity, 6.48 comes from the vibration at 149 cm⁻¹ (kinetic energy 58% Sr, 20% O, 11% Nb and 11% Co), 4.70 from that at 330 cm⁻¹ (64% Nb and 28% O) and 2.87 from that at 583 cm⁻¹ (96% O). The polar vibrations' mean frequency, weighted by what each adds and taken over inverse squares, is 212 cm⁻¹.", "The lowest optical vibration's kinetic energy is 100% O, and the highest one's 100% O.", "The structure's symmetry forbids piezoelectricity."]}, "run_times": {"this_property": ["r²SCAN+U DFPT Γ-point phonons, permittivity and Born charges with their ground state (10 atoms, 5×5×5 k-mesh, further k-points of its own for the field's response): 29 s on 16 vCPUs (AMD EPYC)."]}}